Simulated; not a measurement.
{"formula": "Sr2NdCu2NbO8", "space_group": "I4/mcm", "property": "magnetic ground state among collinear orders", "method": {"name": "r²SCAN", "program": "our DFT code", "known_error": "On insulators without a U in our tests, it told rightly whether a magnet has a net moment or is an antiferromagnet in 124 of 135, missed measured ordered moments by 0.4 μB on average, and gave an order to 9 of 22 that really have none. Its competing phases and elements may have used one too. Put on one zero, their energies agreed within 0.13 meV per atom in nine of ten, but about one magnetic run in fifty ended in another state."}, "notes": ["The moments are spins alone, and a site's is that within a sphere whose radius is about 0.4 of its atom's shortest bond.", "Nd is calculated as trivalent, with its 4f electrons held in the core, so their moment and levels are left out. Its PAW file is pslibrary's, regenerated with an added f projector that was set by agreement with VASP."], "caution": "Some of these results are doubtful; see the notes after them.", "values": {"magnetic_order_without_4f_moments": "antiferromagnetic", "kind_of_order_is_decided_in_this_method": true, "net_moment_without_4f_moments_μB_per_formula_unit": 0.0, "site_moments_without_4f_moments_μB": {"Cu": [0.51, -0.51]}, "list_of_orders": [{"order": "the ground state's order (spins opposed in all of the Cu–Cu pairs at 3.38 Å and all at 3.88 Å)", "energy_meV_per_magnetic_atom": -73}, {"order": "spins opposed in none of the Cu–Cu pairs at 3.38 Å and all at 3.88 Å", "energy_meV_per_magnetic_atom": -65}, {"order": "no moments", "energy_meV_per_magnetic_atom": 0}]}, "structure": {"cell": {"a": 5.487, "c": 23.42}, "sites": [["Sr", "8g", 0, 0.5, 0.099], ["Nd", "4b", 0, 0.5, 0.25], ["Cu", "8f", 0, 0, 0.1779], ["Nb", "4c", 0, 0, 0], ["O", "8f", 0, 0, 0.0832], ["O", "8h", 0.1852, 0.6852, 0], ["O", "16l", 0.2484, 0.7484, 0.3162]], "relaxed_in": "r²SCAN", "starting_structure": "a calculated one from the Open Quantum Materials Database"}, "ground_state": {"method": "r²SCAN", "program": "our DFT code", "energy_above_hull_meV_per_atom": 0}, "notes_on_the_results": {"notes": ["By their coarse meshes of k-points, the list's energies can be several meV off.", "Spins are opposed in all of the Cu–Cu pairs at 3.38 Å and in all at 3.88 Å. The pairs that O bridges at over 140° are Cu–O–Cu at 3.88 Å (172°), all opposed.", "This is the lowest state found from 11 collinear starts. The list's distances and energies, per Cu, are from rougher runs with fewer k-points, on the structure relaxed from parallel spins. With the two compared states relaxed and with the full k-points, this state lies 75 meV per Cu below the state without moments. In the list, the state at 0 is a metal.", "Without a U, the gap in r²SCAN of a compound with moments on an open d shell can be several times too narrow."]}}